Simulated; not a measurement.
{"formula": "C16H10HgN4O2", "space_group": "P-1", "property": "effective masses", "method": {"name": "r²SCAN+rVV10 without spin–orbit coupling or phonons, as the bare bands' conductivity masses, averaged over each edge's carriers at 300 K", "program": "The DFT code and BoltzTraP2 26.3.1", "known_error": "We have no test on crystals of molecules, whose masses depend strongly on the functional, and whose real carriers often hop as small polarons."}, "notes": ["A carrier's mass is the harmonic mean over directions.", "The distance to the next band is the least at one k-point, among the states within 0.1 eV of the edge.", "Coordinates of k are in the reciprocal axes of the conventional cell.", "The remaining notes are on the crystal's structure and ground state.", "In a crystal of molecules, the gap in r²SCAN+rVV10 was typically 35 to 45% narrower than by G₀W₀ in our tests."], "structure": {"cell": {"a": 4.552, "b": 7.268, "c": 10.753, "alpha": 107.92, "beta": 95.6, "gamma": 96.86}, "sites": [["Hg", "1a", 0, 0, 0], ["C", "2i", 0.0093, 0.2171, 0.7973], ["C", "2i", 0.0183, 0.6206, 0.3691], ["C", "2i", 0.0884, 0.236, 0.6772], ["C", "2i", 0.1774, 0.6608, 0.1333], ["C", "2i", 0.1963, 0.4981, 0.2987], ["C", "2i", 0.2763, 0.5191, 0.1805], ["C", "2i", 0.3187, 0.97, 0.7801], ["C", "2i", 0.3756, 0.993, 0.6541], ["O", "2i", 0.4365, 0.8569, 0.8291], ["N", "2i", 0.1212, 0.0792, 0.8428], ["N", "2i", 0.2662, 0.1168, 0.6056], ["H", "2i", 0.0475, 0.3895, 0.5388], ["H", "2i", 0.2387, 0.6775, 0.0417], ["H", "2i", 0.2792, 0.386, 0.3331], ["H", "2i", 0.421, 0.424, 0.1277], ["H", "2i", 0.481, 0.1, 0.4026]], "relaxed_in": "r²SCAN+rVV10", "starting_structure": "a measured one from the Crystallography Open Database"}, "values": {"electron_mass_mₑ": 1.1, "electron_masses_by_direction_mₑ": {"at 24° from [1−10]": 0.75, "at 13° from c": 1.3, "at 23° from [110]": 1.7}, "electron_density_of_states_mass_mₑ": 1.1, "effective_density_of_conduction_states_at_300_K_per_cm3": 2.9e+19, "conduction_bottom_at": "zone-boundary point k = (0.5, −0.5, 0.5)", "distance_to_the_next_conduction_band_eV": 0.33, "hole_mass_mₑ": 1.8, "hole_masses_by_direction_mₑ": {"at 5° from a": 0.74, "at 12° from b": 3.4, "at 2° from the normal to the ab plane": 42}, "hole_density_of_states_mass_mₑ": 3.3, "effective_density_of_valence_states_at_300_K_per_cm3": 1.5e+20, "valence_top_at": "zone-boundary point k = (0.5, −0.5, 0.5)", "distance_to_the_next_valence_band_eV": 0.05}, "ground_state": {"method": "r²SCAN+rVV10", "program": "dft", "energy_above_hull_meV_per_atom": 249, "magnetic_order": "none"}, "run_times": {"this_property": ["r²SCAN+rVV10 single point with band energies, 6 runs (33 atoms, 30 k-points): from 5 s (bands at 1 k-point) to 36 s (bands at 320 k-points) on 16 vCPUs (AMD EPYC), summing to 93 s.", "BoltzTraP2, band interpolation and Boltzmann transport (33 atoms, 4 bands, 570 irreducible k-points): 6 s on 4 vCPUs (AMD EPYC).", "Together these used 25 vCPU-minutes."]}}